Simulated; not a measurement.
{"formula": "Li2SbSe3", "space_group": "C2/m", "property": "relaxed structure and formation energy", "method": {"name": "r²SCAN", "program": "dft", "known_error": "On compounds other than oxides and halides in our tests, it missed measured formation enthalpies by 0.06 eV per atom and volumes by 1.6% on average. Its competing phases and elements may have used any of our builds. Put on one zero, their energies agreed within 0.13 meV per atom in nine of ten, but about one magnetic run in fifty ended in another state."}, "notes": ["A learned potential took the relaxation's first steps, and DFT finished it. No distortion of lower symmetry was looked for, except any that an order of spins or orbitals brings, so the crystal may be unstable against one.", "The values with spin–orbit coupling rest on a further run, with no atom moved. All the others leave it out.", "The hull is built from a list of measured and predicted phases of these elements, in the same method. Most of those were relaxed by a learned potential and then loosely by DFT, which in a few left the potential's cell as it was.", "The states at the Fermi level are averaged over about 0.1 eV.", "A label such as Li1 counts that element's sites, in the structure's order.", "The formation energy is relative to bcc Li, rhombohedral Sb and trigonal Se.", "Our list of phases has no other structure of this formula, so none was compared."], "structure": {"cell": {"a": 6.754, "b": 11.72, "c": 6.865, "beta": 109.16}, "sites": [["Li", "2a", 0, 0, 0], ["Li", "2d", 0, 0.5, 0.5], ["Li", "4g", 0, 0.3137, 0], ["Sb", "4h", 0, 0.1651, 0.5], ["Se", "4i", 0.2446, 0, 0.7578], ["Se", "8j", 0.2482, 0.3326, 0.7461]], "relaxed_in": "r²SCAN", "before_relaxation": {"source": "a calculated one from the Alexandria database", "space_group": "C2/m", "cell": {"a": 6.797, "b": 11.791, "c": 6.878, "beta": 109.2}, "sites": [["Li", "2a", 0, 0, 0], ["Li", "2d", 0, 0.5, 0.5], ["Li", "4g", 0, 0.3126, 0], ["Sb", "4h", 0, 0.1652, 0.5], ["Se", "4i", 0.2462, 0, 0.7596], ["Se", "8j", 0.2474, 0.334, 0.7473]]}}, "values": {"formation_energy_eV_per_atom": -0.808, "energy_above_hull_meV_per_atom": 33, "cohesive_energy_eV_per_atom": 3.02, "band_gap_eV": 0.0, "states_at_fermi_level_per_eV_per_atom": 0.28, "unenhanced_sommerfeld_coefficient_mJ_per_K2_per_mol_of_atoms": 0.67, "density_g_per_cm3": 4.82, "volume_Å3_per_atom": 21.39, "magnetic_order": "none", "formation_energy_with_spin_orbit_eV_per_atom": -0.803, "band_gap_with_spin_orbit_eV": 0.0, "states_at_fermi_level_with_spin_orbit_per_eV_per_atom": 0.28, "dimensions_of_bonding": 3, "is_polar": false, "nearest_neighbours_Å": {"Li–Se": 2.63, "Sb–Se": 2.76}, "neighbours": {"Li1": "6 Se (2 at 2.70 and 4 at 2.80 Å) [LiSe₆ octahedron]", "Li2": "6 Se (4 at 2.77 and 2 at 2.85 Å) [LiSe₆ octahedron]", "Li3": "6 Se (2 at 2.63, 2 at 2.80 and 2 at 2.94 Å) [LiSe₆ octahedron, uneven bonds, angles 84 to 99°]", "Sb": "6 Se (2 at 2.76 and 4 at 2.77 Å) [SbSe₆ octahedron]", "Se1": "4 Li (1 at 2.70, 1 at 2.85 and 2 at 2.94 Å) and 2 Sb at 2.77 Å", "Se2": "4 Li (1 at 2.63, 1 at 2.77 and 2 at 2.80 Å) and 2 Sb at 2.76 and 2.77 Å"}, "shortest_distances_of_other_pairs_Å": {"Li–Li": 3.68, "Li–Sb": 3.85, "Sb–Sb": 3.87}, "lowest_mixture_of_other_formulas": [{"formula": "Li3SbSe4", "space_group": "Pmn2_1", "share_of_atoms": 0.667, "formation_energy_eV_per_atom": -0.901, "structure_is_from": "Alexandria"}, {"formula": "LiSbSe2", "space_group": "C2/c", "share_of_atoms": 0.333, "formation_energy_eV_per_atom": -0.718, "structure_is_by_analogy": true}], "energy_above_that_mixture_meV_per_atom": 33}, "notes_on_the_results": {"notes": ["Through their 6 Se, Li1 and Li3 each share edges with 8 Li and 4 Sb, and corners with 2 Li (Li–Se–Li 175 to 180°) and 4 Sb. Through its 6 Se, Li2 shares edges with 6 Li and 6 Sb, and corners with 6 Li (Li–Se–Li 175 to 180°). Through its 6 Se, Sb shares edges with 9 Li and 3 Sb, and corners with 6 Li.", "The relaxed crystal is itself among the listed phases, one from Alexandria.", "No moments survive from a start with parallel spins.", "Its electrons could fill whole bands, but these overlap the next by at least 0.77 eV."]}, "run_times": {"relaxation_and_ground_state": ["The learned potential PET-MAD, first guess at the structure, which DFT may not use (12 atoms): 13 s on 4 vCPUs (Intel Xeon).", "r²SCAN single point, 2 runs (12 atoms): 21 s (135 k-points, light settings) and 31 s (32 k-points, spin-polarised) on 4 vCPUs (Intel Xeon).", "r²SCAN single point, 2 runs (12 atoms): 14 s (135 k-points, spin-polarised, light settings) and 18 s (360 k-points) on 16 vCPUs (Intel Xeon).", "r²SCAN relaxation (12 atoms, 180 k-points, 7 steps): 35 s on 16 vCPUs (Intel Xeon).", "r²SCAN single point with band energies (12 atoms, 192 k-points, bands at 272 k-points): 15 s on 16 vCPUs (Intel Xeon).", "r²SCAN single point with density of states (12 atoms, 80 k-points, 640-point k-mesh for the density of states): 18 s on 16 vCPUs (Intel Xeon).", "r²SCAN+SOC single point with density of states (12 atoms, 80 k-points, 640-point k-mesh for the density of states): 38 s on 16 vCPUs (Intel Xeon).", "Together these used 41 vCPU-minutes."]}}